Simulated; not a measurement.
{"series": "Core levels after adsorption of AcOH on hydroxylated HfO₂", "what_changes": "its form and face", "about": "These values are gathered from the members' own records, and the series may have further members that aren't given here. A pair of members is compared in the methods that have both. The methods disagree on it if two put it in opposite orders, each by more than any stated margin, and it's otherwise too close to tell if one is within that margin. Signs are counted likewise. A percentage is null where the mean size is within the margin. Agreement between methods doesn't show that they're right.", "quantities": [{"quantity": "O 1s binding energy from the clean face's vacuum level, in eV", "methods_and_checks": ["Plane-wave PAW DFT in VASP 6.6.1, as the difference of total energies with and without a core hole, corrected on a surface for the hole's periodic images. Each functional takes the same structure, which r²SCAN+rVV10 in our DFT code relaxed, mostly from a learned potential's proposal. Each element's binding energies are tied to one measured line, so the functionals' agreement on their size shows little, and it's their changes between members that test them. The runs have a frozen core, and on our test molecules r²SCAN's 2p shifts of Al, Si, P and S were on average 6 to 7% larger than all-electron PySCF's, by up to 0.6 eV, and some metals' were off by as large a share or more. A small shift whose initial- and final-state parts nearly cancel can be off by a larger one. A member with unlike atoms of an element gives the sort that its note names. Unless the quantity names an element, that atom can be of another element from one member to the next, as the one that binds comes first. Outside metals each face has its own zero, its vacuum level, so a change of binding energy between faces includes that of their potentials, and spectra wouldn't show it as it stands. Members can differ in their site and coverage, and their own records have the known errors."], "members": [{"member": "hydroxylated monoclinic HfO₂(-111), with 2.3 terminal OH and 2.3 bridging OH per nm²", "note": "1s of O in AcOH, bonded to C, and to Hf of the surface; its sort is unchecked against measurements", "r²SCAN": 537.44, "HSE06": 537.42, "PBEsol": 537.46}, {"member": "hydroxylated monoclinic HfO₂(001), with 7.6 bridging OH per nm²", "note": "1s of O in AcOH, bonded to C, and to Hf of the surface; its sort is unchecked against measurements", "r²SCAN": 537.86, "HSE06": 537.87, "PBEsol": 537.86}, {"member": "amorphous HfO₂ with 6.7 OH per nm²", "note": "1s of O in AcOH, bonded to C, and to Hf of the surface; its sort is unchecked against measurements", "r²SCAN": 537.33, "HSE06": 537.34, "PBEsol": 537.29}], "agreement": {"margin": 0.1, "all methods": {"on_each_member's_sign": {"agree": 3, "disagree": 0}, "on_each_pair's_order": {"agree": 2, "disagree": 0, "too_close_to_tell": 1}}, "HSE06 against r²SCAN": {"on_each_member's_sign": {"agree": 3, "disagree": 0}, "on_each_pair's_order": {"agree": 2, "disagree": 0, "too_close_to_tell": 1}, "mean_difference": 0.0, "mean_absolute_difference_as_percent_of_the_mean_size": 0.0, "mean_absolute_difference_in_changes_between_members_as_percent_of_their_mean_size": 5.7}, "PBEsol against r²SCAN": {"on_each_member's_sign": {"agree": 3, "disagree": 0}, "on_each_pair's_order": {"agree": 3, "disagree": 0}, "mean_difference": -0.00667, "mean_absolute_difference_as_percent_of_the_mean_size": 0.0, "mean_absolute_difference_in_changes_between_members_as_percent_of_their_mean_size": 11.3}}}, {"quantity": "shift from free AcOH's O bonded to C, in eV", "methods_and_checks": ["Plane-wave PAW DFT in VASP 6.6.1, as the difference of total energies with and without a core hole, corrected on a surface for the hole's periodic images. Each functional takes the same structure, which r²SCAN+rVV10 in our DFT code relaxed, mostly from a learned potential's proposal. Each element's binding energies are tied to one measured line, so the functionals' agreement on their size shows little, and it's their changes between members that test them. The runs have a frozen core, and on our test molecules r²SCAN's 2p shifts of Al, Si, P and S were on average 6 to 7% larger than all-electron PySCF's, by up to 0.6 eV, and some metals' were off by as large a share or more. A small shift whose initial- and final-state parts nearly cancel can be off by a larger one. A member with unlike atoms of an element gives the sort that its note names. Unless the quantity names an element, that atom can be of another element from one member to the next, as the one that binds comes first. Outside metals each face has its own zero, its vacuum level, so a change of binding energy between faces includes that of their potentials, and spectra wouldn't show it as it stands. Members can differ in their site and coverage, and their own records have the known errors."], "members": [{"member": "hydroxylated monoclinic HfO₂(-111), with 2.3 terminal OH and 2.3 bridging OH per nm²", "note": "1s of O in AcOH, bonded to C, and to Hf of the surface; counted from free AcOH's O bonded to C; its sort is unchecked against measurements", "r²SCAN": -0.75, "HSE06": -0.78, "PBEsol": -0.8}, {"member": "hydroxylated monoclinic HfO₂(001), with 7.6 bridging OH per nm²", "note": "1s of O in AcOH, bonded to C, and to Hf of the surface; counted from free AcOH's O bonded to C; its sort is unchecked against measurements", "r²SCAN": -0.33, "HSE06": -0.32, "PBEsol": -0.4}, {"member": "amorphous HfO₂ with 6.7 OH per nm²", "note": "1s of O in AcOH, bonded to C, and to Hf of the surface; counted from free AcOH's O bonded to C; its sort is unchecked against measurements", "r²SCAN": -0.86, "HSE06": -0.86, "PBEsol": -0.97}], "agreement": {"margin": 0.1, "all methods": {"on_each_member's_sign": {"agree": 3, "disagree": 0}, "on_each_pair's_order": {"agree": 2, "disagree": 0, "too_close_to_tell": 1}}, "HSE06 against r²SCAN": {"on_each_member's_sign": {"agree": 3, "disagree": 0}, "on_each_pair's_order": {"agree": 2, "disagree": 0, "too_close_to_tell": 1}, "mean_difference": -0.00667, "mean_absolute_difference_as_percent_of_the_mean_size": 2.1, "mean_absolute_difference_in_changes_between_members_as_percent_of_their_mean_size": 7.5}, "PBEsol against r²SCAN": {"on_each_member's_sign": {"agree": 3, "disagree": 0}, "on_each_pair's_order": {"agree": 3, "disagree": 0}, "mean_difference": -0.0767, "mean_absolute_difference_as_percent_of_the_mean_size": 11.9, "mean_absolute_difference_in_changes_between_members_as_percent_of_their_mean_size": 11.3}}}, {"quantity": "C 1s binding energy from the clean face's vacuum level, in eV", "methods_and_checks": ["Plane-wave PAW DFT in VASP 6.6.1, as the difference of total energies with and without a core hole, corrected on a surface for the hole's periodic images. Each functional takes the same structure, which r²SCAN+rVV10 in our DFT code relaxed, mostly from a learned potential's proposal. Each element's binding energies are tied to one measured line, so the functionals' agreement on their size shows little, and it's their changes between members that test them. The runs have a frozen core, and on our test molecules r²SCAN's 2p shifts of Al, Si, P and S were on average 6 to 7% larger than all-electron PySCF's, by up to 0.6 eV, and some metals' were off by as large a share or more. A small shift whose initial- and final-state parts nearly cancel can be off by a larger one. A member with unlike atoms of an element gives the sort that its note names. Unless the quantity names an element, that atom can be of another element from one member to the next, as the one that binds comes first. Outside metals each face has its own zero, its vacuum level, so a change of binding energy between faces includes that of their potentials, and spectra wouldn't show it as it stands. Members can differ in their site and coverage, and their own records have the known errors."], "members": [{"member": "hydroxylated monoclinic HfO₂(-111), with 2.3 terminal OH and 2.3 bridging OH per nm²", "note": "1s of C in AcOH, bonded to 2 O and C; its own record has a doubt; its sort is unchecked against measurements. Its energy was slow to settle, probably as electrons drifted into a level that the hole pulls down, so every functional's value may include some or all of that transfer.", "HSE06": 294.66, "PBEsol": 294.14}, {"member": "hydroxylated monoclinic HfO₂(001), with 7.6 bridging OH per nm²", "note": "1s of C in AcOH, bonded to 2 O and C; its own record has a doubt; its sort is unchecked against measurements. Its energy was slow to settle, probably as electrons drifted into a level that the hole pulls down, so every functional's value may include some or all of that transfer. Its values, but for PBEsol's, are from a second start, which stops sooner, with less transfer of electrons, and where a transfer is real the first may be the better.", "HSE06": 294.95, "PBEsol": 294.38}, {"member": "amorphous HfO₂ with 6.7 OH per nm²", "note": "1s of C in AcOH, bonded to 2 O and C; its own record has a doubt; its sort is unchecked against measurements. Its energy was slow to settle, probably as electrons drifted into a level that the hole pulls down, so every functional's value may include some or all of that transfer.", "r²SCAN": 293.88, "HSE06": 294.33, "PBEsol": 293.73}]}, {"quantity": "shift from free AcOH's C bonded to 2 O and C, in eV", "methods_and_checks": ["Plane-wave PAW DFT in VASP 6.6.1, as the difference of total energies with and without a core hole, corrected on a surface for the hole's periodic images. Each functional takes the same structure, which r²SCAN+rVV10 in our DFT code relaxed, mostly from a learned potential's proposal. Each element's binding energies are tied to one measured line, so the functionals' agreement on their size shows little, and it's their changes between members that test them. The runs have a frozen core, and on our test molecules r²SCAN's 2p shifts of Al, Si, P and S were on average 6 to 7% larger than all-electron PySCF's, by up to 0.6 eV, and some metals' were off by as large a share or more. A small shift whose initial- and final-state parts nearly cancel can be off by a larger one. A member with unlike atoms of an element gives the sort that its note names. Unless the quantity names an element, that atom can be of another element from one member to the next, as the one that binds comes first. Outside metals each face has its own zero, its vacuum level, so a change of binding energy between faces includes that of their potentials, and spectra wouldn't show it as it stands. Members can differ in their site and coverage, and their own records have the known errors."], "members": [{"member": "hydroxylated monoclinic HfO₂(-111), with 2.3 terminal OH and 2.3 bridging OH per nm²", "note": "1s of C in AcOH, bonded to 2 O and C; counted from free AcOH's C bonded to 2 O and C; its own record has a doubt; its sort is unchecked against measurements. Its energy was slow to settle, probably as electrons drifted into a level that the hole pulls down, so every functional's value may include some or all of that transfer.", "HSE06": -0.82, "PBEsol": -1.03}, {"member": "hydroxylated monoclinic HfO₂(001), with 7.6 bridging OH per nm²", "note": "1s of C in AcOH, bonded to 2 O and C; counted from free AcOH's C bonded to 2 O and C; its own record has a doubt; its sort is unchecked against measurements. Its energy was slow to settle, probably as electrons drifted into a level that the hole pulls down, so every functional's value may include some or all of that transfer. Its values, but for PBEsol's, are from a second start, which stops sooner, with less transfer of electrons, and where a transfer is real the first may be the better.", "HSE06": -0.52, "PBEsol": -0.78}, {"member": "amorphous HfO₂ with 6.7 OH per nm²", "note": "1s of C in AcOH, bonded to 2 O and C; counted from free AcOH's C bonded to 2 O and C; its own record has a doubt; its sort is unchecked against measurements. Its energy was slow to settle, probably as electrons drifted into a level that the hole pulls down, so every functional's value may include some or all of that transfer.", "r²SCAN": -1.38, "HSE06": -1.15, "PBEsol": -1.44}]}, {"quantity": "shift from free AcOH's O bonded to H and C, in eV", "methods_and_checks": ["Plane-wave PAW DFT in VASP 6.6.1, as the difference of total energies with and without a core hole, corrected on a surface for the hole's periodic images. Each functional takes the same structure, which r²SCAN+rVV10 in our DFT code relaxed, mostly from a learned potential's proposal. Each element's binding energies are tied to one measured line, so the functionals' agreement on their size shows little, and it's their changes between members that test them. The runs have a frozen core, and on our test molecules r²SCAN's 2p shifts of Al, Si, P and S were on average 6 to 7% larger than all-electron PySCF's, by up to 0.6 eV, and some metals' were off by as large a share or more. A small shift whose initial- and final-state parts nearly cancel can be off by a larger one. A member with unlike atoms of an element gives the sort that its note names. Unless the quantity names an element, that atom can be of another element from one member to the next, as the one that binds comes first. Outside metals each face has its own zero, its vacuum level, so a change of binding energy between faces includes that of their potentials, and spectra wouldn't show it as it stands. Members can differ in their site and coverage, and their own records have the known errors."], "members": [{"member": "hydroxylated monoclinic HfO₂(-111), with 2.3 terminal OH and 2.3 bridging OH per nm²", "note": "1s of O in AcOH, bonded to H and C; counted from free AcOH's O bonded to H and C; its sort is unchecked against measurements", "r²SCAN": -1.88, "HSE06": -1.89, "PBEsol": -1.92}, {"member": "hydroxylated monoclinic HfO₂(001), with 7.6 bridging OH per nm²", "note": "1s of O in AcOH, bonded to H and C; counted from free AcOH's O bonded to H and C; its sort is unchecked against measurements", "r²SCAN": -1.19, "HSE06": -1.15, "PBEsol": -1.26}, {"member": "amorphous HfO₂ with 6.7 OH per nm²", "note": "1s of O in AcOH, bonded to H and C; counted from free AcOH's O bonded to H and C; its sort is unchecked against measurements", "r²SCAN": -1.89, "HSE06": -1.88, "PBEsol": -1.98}], "agreement": {"margin": 0.1, "all methods": {"on_each_member's_sign": {"agree": 3, "disagree": 0}, "on_each_pair's_order": {"agree": 2, "disagree": 0, "too_close_to_tell": 1}}, "HSE06 against r²SCAN": {"on_each_member's_sign": {"agree": 3, "disagree": 0}, "on_each_pair's_order": {"agree": 2, "disagree": 0, "too_close_to_tell": 1}, "mean_difference": 0.0133, "mean_absolute_difference_as_percent_of_the_mean_size": 1.2, "mean_absolute_difference_in_changes_between_members_as_percent_of_their_mean_size": 7.1}, "PBEsol against r²SCAN": {"on_each_member's_sign": {"agree": 3, "disagree": 0}, "on_each_pair's_order": {"agree": 2, "disagree": 0, "too_close_to_tell": 1}, "mean_difference": -0.0667, "mean_absolute_difference_as_percent_of_the_mean_size": 4.0, "mean_absolute_difference_in_changes_between_members_as_percent_of_their_mean_size": 7.1}}}, {"quantity": "shift from free AcOH's C bonded to 3 H and C, in eV", "methods_and_checks": ["Plane-wave PAW DFT in VASP 6.6.1, as the difference of total energies with and without a core hole, corrected on a surface for the hole's periodic images. Each functional takes the same structure, which r²SCAN+rVV10 in our DFT code relaxed, mostly from a learned potential's proposal. Each element's binding energies are tied to one measured line, so the functionals' agreement on their size shows little, and it's their changes between members that test them. The runs have a frozen core, and on our test molecules r²SCAN's 2p shifts of Al, Si, P and S were on average 6 to 7% larger than all-electron PySCF's, by up to 0.6 eV, and some metals' were off by as large a share or more. A small shift whose initial- and final-state parts nearly cancel can be off by a larger one. A member with unlike atoms of an element gives the sort that its note names. Unless the quantity names an element, that atom can be of another element from one member to the next, as the one that binds comes first. Outside metals each face has its own zero, its vacuum level, so a change of binding energy between faces includes that of their potentials, and spectra wouldn't show it as it stands. Members can differ in their site and coverage, and their own records have the known errors."], "members": [{"member": "hydroxylated monoclinic HfO₂(-111), with 2.3 terminal OH and 2.3 bridging OH per nm²", "note": "1s of C in AcOH, bonded to 3 H and C; counted from free AcOH's C bonded to 3 H and C; its sort is unchecked against measurements", "r²SCAN": -0.8, "HSE06": -0.78, "PBEsol": -0.86}, {"member": "hydroxylated monoclinic HfO₂(001), with 7.6 bridging OH per nm²", "note": "1s of C in AcOH, bonded to 3 H and C; counted from free AcOH's C bonded to 3 H and C; its sort is unchecked against measurements", "r²SCAN": -0.4, "HSE06": -0.36, "PBEsol": -0.48}, {"member": "amorphous HfO₂ with 6.7 OH per nm²", "note": "1s of C in AcOH, bonded to 3 H and C; counted from free AcOH's C bonded to 3 H and C; its sort is unchecked against measurements", "r²SCAN": -0.87, "HSE06": -0.82, "PBEsol": -0.97}], "agreement": {"margin": 0.1, "all methods": {"on_each_member's_sign": {"agree": 3, "disagree": 0}, "on_each_pair's_order": {"agree": 2, "disagree": 0, "too_close_to_tell": 1}}, "HSE06 against r²SCAN": {"on_each_member's_sign": {"agree": 3, "disagree": 0}, "on_each_pair's_order": {"agree": 2, "disagree": 0, "too_close_to_tell": 1}, "mean_difference": 0.0367, "mean_absolute_difference_as_percent_of_the_mean_size": 5.3, "mean_absolute_difference_in_changes_between_members_as_percent_of_their_mean_size": 6.4}, "PBEsol against r²SCAN": {"on_each_member's_sign": {"agree": 3, "disagree": 0}, "on_each_pair's_order": {"agree": 2, "disagree": 0, "too_close_to_tell": 1}, "mean_difference": -0.08, "mean_absolute_difference_as_percent_of_the_mean_size": 11.6, "mean_absolute_difference_in_changes_between_members_as_percent_of_their_mean_size": 8.5}}}, {"quantity": "shift from the substrate's own line, of a surface atom that the species has changed, in eV", "methods_and_checks": ["Plane-wave PAW DFT in VASP 6.6.1, as the difference of total energies with and without a core hole, corrected on a surface for the hole's periodic images. Each functional takes the same structure, which r²SCAN+rVV10 in our DFT code relaxed, mostly from a learned potential's proposal. Each element's binding energies are tied to one measured line, so the functionals' agreement on their size shows little, and it's their changes between members that test them. The runs have a frozen core, and on our test molecules r²SCAN's 2p shifts of Al, Si, P and S were on average 6 to 7% larger than all-electron PySCF's, by up to 0.6 eV, and some metals' were off by as large a share or more. A small shift whose initial- and final-state parts nearly cancel can be off by a larger one. A member with unlike atoms of an element gives the sort that its note names. Unless the quantity names an element, that atom can be of another element from one member to the next, as the one that binds comes first. Outside metals each face has its own zero, its vacuum level, so a change of binding energy between faces includes that of their potentials, and spectra wouldn't show it as it stands. Members can differ in their site and coverage, and their own records have the known errors."], "members": [{"member": "hydroxylated monoclinic HfO₂(-111), with 2.3 terminal OH and 2.3 bridging OH per nm²", "note": "4f7/2 of surface Hf bonded to 6 O, and to O of the species; its sort is unchecked against measurements", "r²SCAN": 0.2, "HSE06": 0.22, "PBEsol": 0.19}, {"member": "hydroxylated monoclinic HfO₂(001), with 7.6 bridging OH per nm²", "note": "4f7/2 of surface Hf bonded to 6 O, and to O of the species; its sort is unchecked against measurements", "r²SCAN": 0.07, "HSE06": 0.07, "PBEsol": 0.07}, {"member": "amorphous HfO₂ with 6.7 OH per nm²", "note": "4f7/2 of surface Hf bonded to 6 O, and to O of the species; its sort is unchecked against measurements", "r²SCAN": 0.38, "HSE06": 0.41, "PBEsol": 0.36}], "agreement": {"margin": 0.1, "all methods": {"on_each_member's_sign": {"agree": 2, "disagree": 0, "too_close_to_tell": 1}, "on_each_pair's_order": {"agree": 3, "disagree": 0}}, "HSE06 against r²SCAN": {"on_each_member's_sign": {"agree": 2, "disagree": 0, "too_close_to_tell": 1}, "on_each_pair's_order": {"agree": 3, "disagree": 0}, "mean_difference": 0.0167, "mean_absolute_difference_as_percent_of_the_mean_size": 7.7, "mean_absolute_difference_in_changes_between_members_as_percent_of_their_mean_size": 9.7}, "PBEsol against r²SCAN": {"on_each_member's_sign": {"agree": 2, "disagree": 0, "too_close_to_tell": 1}, "on_each_pair's_order": {"agree": 3, "disagree": 0}, "mean_difference": -0.01, "mean_absolute_difference_as_percent_of_the_mean_size": 4.6, "mean_absolute_difference_in_changes_between_members_as_percent_of_their_mean_size": 6.5}}}]}